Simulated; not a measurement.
{"material": "amorphous La₂Si₂O₇", "defect": "electrons trapped by the film itself, singly and as a closed-shell pair", "method": "These results are calculated by density functional theory, in the hybrid HSE06 unless a key names another functional. The film is modelled by 6 periodic cells, with no surface, which were chosen from 8 for a low energy, a wide gap and few dangling bonds. First the learned potential PET-MAD-S 1.6 quenched them from the melt at about 70 K/ps, with springs to keep hot anions from pairing. r²SCAN then aged each by keeping whichever of over 100 local disturbances lowered it, and r²SCAN+rVV10 relaxed it to zero stress. Plain r²SCAN then relaxed its atoms once more. Each site is one cell, with the deepest trap that was found in it at each charge. A pair can lie elsewhere than a single carrier, or switch several bonds, so U needn't be one trap's. Our plane-wave PAW DFT code relaxed each charge at fixed volume and spin, first in r²SCAN (500 eV) from distorted starts and from the neighbouring charges' structures, and then in HSE06 (450 eV) from the best of those, at Γ. Spin–orbit coupling and zero-point motion are left out. Charged cells have Kumagai and Oba's correction, and vertical levels that of Gake et al., both in our own code, with the film's dielectric constants from perturbation theory in r²SCAN, at Γ in one to three of its cells.", "known_error": "In our tests, mostly on vacancies, H and main-group guests in oxides and nitrides, a site's thermodynamic level in HSE06 moved by 0.05 eV in VASP at the same structures (root mean square), by 0.2 in a cell four times as large, and by 0.2 with 60% more starts, which moved a mean of six sites by 0.1. Most hardly moved, and a few by 1 eV or more. Those starts moved HSE06's vertical levels by 0.4 eV, and formation energies in both HSE06 and r²SCAN by 0.2, apart from two sites in Si₃N₄. Where we compared them, HSE06's gaps of such cells lay from about 1.5 eV under measured ones (SiO₂ and AlN) to about 1 over (Nb₂O₅), so whether a level near an edge is in a real film's gap isn't settled.", "check_against_measurements": "In HSE06, eleven vertical levels in amorphous oxides were 0.9 eV from measured absorption, photoemission and detrapping energies (root mean square), which misses our bar of 0.6, though an absorption also has the attraction that these leave out. The error in a change was 1.2 eV, against 2.1 for predicting none. HSE06's thermodynamic levels in two silicate glasses failed against redox potentials in melts: under 80% of pairs were in order, and changes were worse than predicting none. A melt compensates each charge and these cells don't, and the errors follow the defect's charge, by about 1 eV for each unit.", "definitions": "A level is the Fermi level at which two relaxed charges are equal in energy, whatever barrier lies between them. A vertical level keeps the atoms of its first charge, and has no attraction between electron and hole. Each method's edges are its own highest filled and lowest empty levels of the same cell with nothing added. They can be tail states, and they and the film's own traps can lie on the miscoordinated atoms that a fast quench leaves. U is the level at which a charge gains an electron less that at which it loses one. A carrier counts as spread if under about half of it lies in a sphere of 15 atoms' volume. So small a cell can't hold a shallow, hydrogen-like state. A state with no unpaired electron is spin-restricted. Each method has its own state of each charge, which is the lowest that it found, except that one with a spread carrier has to be 0.7 eV lower to count. Charges that weren't tried can be lower, as the film itself can trap further carriers. A bond is any contact within 0.45 Å of the covalent radii's sum that no third atom bridges at over 80°. An atom's spin or share is that in its Voronoi cell.", "charges_tried": ["0", "−1", "−2"], "site": "6 of 6", "the_host_cells_atoms_by_number_of_bonds_in_r2scan": {"La": {"6": 3, "7": 9, "8": 8}, "O": {"2": 5, "3": 45, "4": 20}, "Si": {"4": 20}}, "structure_before_relaxing_made_from_the_r2scan_host": {"lattice_angstrom": [[11.977, -0.311, 0.285], [-0.309, 11.547, -0.32], [0.277, -0.315, 11.584]], "positions_angstrom": {"La1": [6.48, 7.74, 9.42], "La2": [6.66, 2.02, 5.07], "La3": [6.73, 9.96, 1.28], "La4": [5.47, 8.17, 4.59], "La5": [9.79, 0.38, -0.18], "La6": [0.75, 9.2, 0.28], "La7": [9.28, 1.43, 8.03], "La8": [9.36, 7.27, 3.29], "La9": [0.95, -0.21, 9.03], "La10": [10.35, 4.17, 1.32], "La11": [0.18, 10.12, 3.99], "La12": [3.38, 5.8, 7.99], "La13": [4.55, 1.27, 8.06], "La14": [1.19, 6.81, 2.99], "La15": [9.71, 8.81, 7.21], "La16": [10.14, 1.26, 3.69], "La17": [2.3, 3.26, 2.92], "La18": [10.43, 4.46, 5.61], "La19": [10.85, 5.68, 9.47], "La20": [4.13, 1.22, 0.53], "O21": [10.9, 0.72, 9.35], "O22": [4.3, 6.11, 5.93], "O23": [7.11, 6.42, 4.7], "O24": [6.88, 0.84, 7.22], "O25": [5.88, 3.31, 6.88], "O26": [1.76, 9.28, 9.64], "O27": [8.2, 0.31, 10.0], "O28": [4.76, 9.42, 2.6], "O29": [12.27, -0.19, 2.82], "O30": [6.24, 9.87, 10.7], "O31": [9.47, 3.77, 10.65], "O32": [1.03, 2.46, 6.84], "O33": [11.06, 7.54, 11.03], "O34": [10.6, 5.21, 3.43], "O35": [10.61, 9.65, 9.42], "O36": [6.36, 10.16, 8.28], "O37": [7.37, 7.7, 7.06], "O38": [9.0, 10.79, 2.36], "O39": [4.6, 4.47, 3.8], "O40": [3.07, 10.6, 7.9], "O41": [2.05, 1.42, 4.75], "O42": [12.03, 2.73, 4.66], "O43": [4.12, 8.09, 8.87], "O44": [1.0, 4.77, 1.53], "O45": [1.9, 1.77, 1.2], "O46": [6.54, 0.85, 1.4], "O47": [1.96, 8.95, 2.43], "O48": [4.11, 1.54, 3.18], "O49": [1.06, 5.03, 7.97], "O50": [8.48, 10.72, 6.93], "O51": [2.17, 5.01, 4.57], "O52": [11.52, 7.1, 7.72], "O53": [6.55, 3.22, 2.64], "O54": [7.26, 5.24, 10.86], "O55": [7.47, 9.0, 3.43], "O56": [11.27, 1.8, 1.48], "O57": [9.02, 2.71, 5.3], "O58": [3.42, 3.42, 8.47], "O59": [4.2, 3.59, 1.38], "O60": [4.5, 0.99, 5.71], "O61": [8.79, 9.69, -0.13], "O62": [8.8, 2.25, 1.72], "O63": [9.44, 6.7, 5.76], "O64": [9.03, 7.57, 9.39], "O65": [5.59, 0.6, 10.04], "O66": [7.43, 3.43, 8.99], "O67": [1.95, 6.67, 11.94], "O68": [12.51, -0.58, 11.76], "O69": [2.17, 8.09, 7.31], "O70": [0.2, 9.83, 6.65], "O71": [2.98, 1.52, 10.12], "O72": [0.68, 7.87, 5.06], "O73": [5.75, 5.52, 8.5], "O74": [10.85, 3.44, 7.93], "O75": [9.69, 9.52, 4.64], "O76": [3.6, 6.93, 3.56], "O77": [2.86, 10.77, 3.8], "O78": [0.92, 2.81, 9.33], "O79": [5.92, 5.64, 1.75], "O80": [5.99, 10.03, 5.71], "O81": [2.6, 4.29, 10.76], "O82": [3.07, 10.71, 0.98], "O83": [12.04, 4.78, 11.23], "O84": [7.89, 5.05, 6.98], "O85": [8.52, 6.01, 1.39], "O86": [11.41, 8.09, 2.69], "O87": [8.15, 0.09, 4.7], "O88": [11.52, 0.4, 5.7], "O89": [6.63, 7.78, 0.38], "O90": [7.19, 2.75, 11.6], "Si91": [0.62, 1.9, 5.38], "Si92": [2.9, 9.1, 8.48], "Si93": [7.22, 2.29, 1.43], "Si94": [6.64, 4.35, 7.83], "Si95": [7.87, 3.77, 10.53], "Si96": [0.68, 8.25, 6.63], "Si97": [6.78, -0.47, 9.98], "Si98": [7.84, 6.48, 6.12], "Si99": [3.25, 9.93, 2.38], "Si100": [8.46, 10.24, 3.81], "Si101": [5.3, 4.27, 2.32], "Si102": [7.05, 6.28, 0.76], "Si103": [0.5, 1.01, 1.19], "Si104": [1.53, 5.15, 11.66], "Si105": [9.93, 8.52, 10.4], "Si106": [0.46, 3.54, 7.94], "Si107": [3.66, 5.65, 4.53], "Si108": [6.85, 10.77, 6.81], "Si109": [3.55, 0.76, 4.46], "Si110": [2.51, 3.01, 9.75]}}, "gap_in_hse06_ev": 5.77, "gap_in_r2scan_ev": 4.46, "levels": [{"charges": "0/−1", "above_valence_edge_in_hse06_ev": 4.96, "below_conduction_edge_in_hse06_ev": 0.81, "above_valence_edge_in_r2scan_ev": 4.04}, {"charges": "−1/−2", "above_valence_edge_in_hse06_ev": 5.0, "below_conduction_edge_in_hse06_ev": 0.77, "above_valence_edge_in_r2scan_ev": 4.14}, {"charges": "0/−2", "above_valence_edge_in_hse06_ev": 4.98, "below_conduction_edge_in_hse06_ev": 0.79, "above_valence_edge_in_r2scan_ev": 4.09}], "vertical_levels": [{"from_charge": "−1", "to_charge": "0", "above_valence_edge_in_hse06_ev": 3.64, "below_conduction_edge_in_hse06_ev": 2.13}, {"from_charge": "−1", "to_charge": "−2", "above_valence_edge_in_hse06_ev": 6.28, "below_conduction_edge_in_hse06_ev": -0.51, "notes_on_hse06": ["Here it lies within the conduction band."]}, {"from_charge": "−2", "to_charge": "−1", "above_valence_edge_in_hse06_ev": 1.1, "below_conduction_edge_in_hse06_ev": 4.67}], "u_by_charge_in_hse06_ev": {"−1": 0.04}, "states_in_hse06": [{"charge": "0", "unpaired_electrons": 0, "lowest_of_the_charges_tried_at_fermi_levels": "below 4.96 eV", "unpaired_electrons_tried_in_either_method": [0], "starts": {"HSE06": 1, "r²SCAN": 2}, "largest_force_ev_per_angstrom": 0.023}, {"charge": "−1", "unpaired_electrons": 1, "carriers": "bound", "lowest_of_the_charges_tried_at_fermi_levels": "above 4.96 eV and below 5.00 eV", "correction_included_in_hse06_ev": 0.11, "atoms_with_most_spin": [{"atom": "La16", "spin": 0.28, "bonds": "O at 2.45, O at 2.56, O at 2.56, O at 2.57, O at 2.61, O at 2.61, O at 2.67, O at 2.69 Å"}, {"atom": "La10", "spin": 0.18, "bonds": "O at 2.40, O at 2.42, O at 2.52, O at 2.52, O at 2.61, O at 2.63, O at 2.73 Å"}, {"atom": "La18", "spin": 0.17, "bonds": "O at 2.29, O at 2.34, O at 2.49, O at 2.50, O at 2.64, O at 2.96 Å"}], "other_minima": [{"uncorrected_energy_over_this_in_hse06_ev": 0.61, "unpaired_electrons": 1}, {"uncorrected_energy_over_this_in_hse06_ev": 1.48, "unpaired_electrons": 1}], "unpaired_electrons_tried_in_either_method": [1], "starts": {"HSE06": 6, "r²SCAN": 12}, "largest_force_ev_per_angstrom": 0.009, "relaxed_positions_of_atoms_that_moved_over_0.15_angstrom": {"La18": [10.33, 4.36, 5.46], "O34": [10.73, 5.42, 3.42], "O57": [8.97, 2.52, 5.6], "O62": [8.76, 2.15, 1.6]}}, {"charge": "−2", "unpaired_electrons": 0, "carriers": "bound", "lowest_of_the_charges_tried_at_fermi_levels": "above 5.00 eV", "correction_included_in_hse06_ev": 0.42, "shortest_new_or_shortened_unbridged_contacts_between_the_films_cations": ["Si94–Si98 at 2.29 Å"], "trapped_pairs": [{"what": "a pair of electrons", "mainly_on": [{"atom": "Si98", "share": 0.23, "bonds": "O at 1.62, O at 1.65, O at 1.68, Si at 2.29 Å"}, {"atom": "Si94", "share": 0.18, "bonds": "O at 1.63, O at 1.66, O at 1.66, Si at 2.29 Å"}, {"atom": "O84", "share": 0.14, "bonds": "Si at 1.66, La at 2.48, La at 2.88, La at 2.97 Å"}]}], "unpaired_electrons_tried_in_either_method": [0], "starts": {"HSE06": 1, "r²SCAN": 18}, "largest_force_ev_per_angstrom": 0.024, "relaxed_positions_of_atoms_that_moved_over_0.15_angstrom": {"La1": [6.4, 7.73, 9.27], "La4": [5.41, 8.4, 4.56], "La6": [0.54, 9.25, 0.32], "La7": [9.14, 1.73, 8.38], "La9": [0.81, -0.32, 8.91], "La12": [3.42, 5.87, 7.83], "La13": [5.03, 1.81, 8.27], "La15": [9.55, 8.73, 7.13], "La18": [10.43, 4.54, 5.76], "La19": [10.3, 5.5, 9.47], "O21": [10.86, 0.78, 9.49], "O22": [4.29, 6.33, 5.79], "O23": [6.98, 6.68, 4.41], "O24": [7.02, 0.9, 7.26], "O25": [6.29, 3.49, 6.74], "O26": [1.62, 9.19, 9.72], "O27": [8.14, 0.21, 10.18], "O29": [12.35, -0.37, 2.72], "O30": [6.17, 9.73, 10.67], "O31": [9.29, 3.3, 10.63], "O32": [0.93, 2.15, 6.99], "O33": [10.9, 7.48, 10.96], "O37": [7.25, 7.82, 6.86], "O40": [2.72, 10.48, 7.85], "O41": [2.14, 1.54, 4.8], "O42": [12.06, 2.74, 4.82], "O46": [6.57, 0.74, 1.62], "O48": [4.2, 1.6, 3.32], "O49": [1.33, 4.84, 7.51], "O51": [2.24, 5.11, 4.42], "O52": [11.29, 6.81, 7.64], "O53": [6.55, 3.16, 2.8], "O54": [7.34, 5.02, 10.81], "O58": [3.58, 3.65, 8.51], "O60": [4.54, 1.13, 5.89], "O63": [9.21, 6.6, 5.64], "O64": [8.87, 7.62, 9.34], "O65": [5.5, 0.42, 10.09], "O66": [7.04, 2.79, 9.29], "O67": [1.69, 6.76, 11.99], "O69": [1.92, 7.92, 7.41], "O70": [-0.01, 9.59, 6.63], "O71": [3.36, 1.92, 10.31], "O72": [0.58, 7.69, 5.06], "O73": [5.93, 5.62, 8.33], "O74": [10.99, 3.46, 8.05], "O76": [3.62, 7.03, 3.4], "O78": [1.13, 2.89, 9.34], "O79": [6.02, 5.53, 1.69], "O80": [6.1, 10.21, 5.67], "O81": [2.56, 4.6, 10.69], "O83": [11.88, 4.75, 11.17], "O84": [8.56, 4.61, 7.94], "O87": [8.29, 0.13, 4.7], "O88": [11.67, 0.28, 5.54], "O89": [6.68, 7.64, 0.26], "O90": [7.01, 2.66, 11.88], "Si92": [2.68, 9.02, 8.5], "Si93": [7.22, 2.19, 1.63], "Si94": [7.01, 4.81, 7.37], "Si95": [7.67, 3.43, 10.6], "Si96": [0.47, 8.02, 6.64], "Si98": [7.56, 6.5, 5.91], "Si102": [7.11, 6.15, 0.65], "Si104": [1.36, 5.24, 11.6], "Si106": [0.61, 3.49, 7.91], "Si107": [3.71, 5.79, 4.4], "Si109": [3.64, 0.84, 4.61], "Si110": [2.67, 3.24, 9.79]}}]}